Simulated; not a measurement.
{"formula": "InAl3P4", "space_group": "P-43m", "property": "point defect", "of": {"defect": "Si on Al's site"}, "method": {"name": "DD-RSH-CAM supercell at one k-point, with the atoms relaxed from where r²SCAN left them after a search in PBEsol, and corrected for its size, with r²SCAN's changes of energy in a larger supercell of 96 atoms", "program": "VASP 6.6.1, with our DFT code for the band gap and the permittivities, and pydefect 0.10.1 for the correction", "known_error": "Seventeen donors' levels were 0.19 eV from measured ones on average, but the six deeper than 0.1 eV were 0.4 off and the worst 1.7; those tests had no larger supercell and no relaxation in the hybrid."}, "notes": ["Charges from +1 to −1 were calculated, in a supercell of 48 atoms whose images lie 9.7 Å apart. There, at one mean-value k-point, away from Γ, VASP relaxed nine defect structures with PBEsol, and then, with r²SCAN, the best at each charge that the defect held. A relaxation stops, often at its first step in the second functional, once it is predicted to gain under 4 meV more in the first or 8 meV in the second, and that gain is counted. One that runs out of steps may have up to 50 meV left. The size correction (after Kumagai and Oba) uses a static permittivity of 10.2.", "A DX centre isn't ruled out, since the search has missed that deep state of charge −1 in other such donors. Only the nearest neighbours are listed, so longer bonds may be left out.", "A shallow level's depth isn't the hybrid's own, since the model takes its mass and permittivity from the study in r²SCAN.", "The remaining notes are on the crystal's structure and ground state.", "The gap in r²SCAN is typically 20 to 30% too narrow, by our tests."], "caution": "Some of these results are doubtful; see the notes after them.", "values": {"host_band_gap_eV": 2.56, "stable_charges": [1, 0], "transition_levels": [{"charges": "+1/0", "above_valence_band_eV": 2.48, "below_conduction_band_eV": 0.08, "kind": "shallow donor"}]}, "structure": {"cell": {"a": 5.58}, "sites": [["In", "1a", 0, 0, 0], ["Al", "3c", 0, 0.5, 0.5], ["P", "4e", 0.261, 0.261, 0.261]], "relaxed_in": "r²SCAN", "starting_structure": "an ordered model of a disordered alloy, made by putting other elements into a structure from the Materials Project or the Crystallography Open Database and relaxing it with the learned potential PET-OMat"}, "ground_state": {"method": "r²SCAN", "program": "our DFT code", "energy_above_hull_meV_per_atom": 12, "magnetic_order": "none"}, "notes_on_the_results": {"notes": ["VASP then relaxed the perfect cell and three of the defect's structures in DD-RSH-CAM, on the same lattice. The perfect cell's atoms hardly moved. The valence-band top is the perfect cell's highest level, moved by r²SCAN's step from its k-point to the true top, and the gap of 2.6 eV is DD-RSH-CAM's by our DFT code. DD-RSH-CAM's share of exact exchange falls from 100% at short range to 13% at long range, which is the inverse of the crystal's electronic permittivity, and is half way between at 0.4 Å.", "With r²SCAN, VASP also relaxed the states that are stable or nearly so in a larger supercell, of 96 atoms whose images lie 13.7 Å apart, and corrected them likewise. That changed their energies by 0.00 eV at +1 and −0.01 eV at −1. DD-RSH-CAM wasn't run in that cell, and its energies at those charges are given the same changes.", "As the Fermi level rises through the gap, the defect's charge goes from +1 to 0. (+1/0) is shallow: no deeper state of its electron was found, and a hydrogen-like model with a calculated band mass of 0.6 free-electron masses binds it by roughly 0.078 eV. No negative state was found to be stable in the gap (though the crossing (+1/−1) lies only 0.06 eV inside the conduction band).", "Counting from the valence-band top, the study from r²SCAN's energies, in HSE06's gap of 2.4 eV, has (+1/0) shallow, about 0.078 eV from the conduction-band bottom by a hydrogen-like model.", "At a charge of +1, it has 4 P at 2.30 Å, where Al had 4 P at 2.38 Å.", "At a charge of −1 it can rearrange, but the best such structure that was found misses being stable by 0.20 eV where it comes nearest: it has 3 P at 2.28 to 2.33 Å, where Al had 4 P at 2.38 Å, and lies 1.3 Å off the site.", "In DD-RSH-CAM some of the charge is in a band at a charge of 0, so that state is left out.", "The defect's own relaxation in DD-RSH-CAM gained 0.00 eV at +1 and 0.01 eV at −1.", "These further numbers aren't settled. A state at a charge of 0 isn't counted, since some of the charge is in a band. If it is counted, then by DD-RSH-CAM's own states, at +1, 0 and −1, (+1/0) lies 0.06 eV below the conduction-band bottom. The energy of so spread an electron depends on the cell. At its one k-point, the perfect crystal's lowest empty level lies 0.50 eV above the conduction-band bottom, and the electron gains up to 0.23 eV by exchange with itself."]}, "run_times": {"this_property": ["Our DFT code, r²SCAN DFPT permittivity and Born charges with their ground state (8 atoms, 5×5×5 k-mesh, 5×5×5 k-mesh for the density and further k-points of its own for the field's response): 13 s on 4 vCPUs (AMD EPYC).", "Our DFT code, RPA@r²SCAN dielectric matrix at one q-point with its ground state (8 atoms, 4 k-points, 725 empty bands, 150 eV screening cutoff): 9 s on 16 vCPUs (AMD EPYC).", "Our DFT code, DD-RSH-CAM single point (8 atoms, 54 k-points): 12 s on 16 vCPUs (AMD EPYC).", "Our DFT code, r²SCAN single point (8 atoms, 54 k-points): 6 s on 4 vCPUs (AMD EPYC).", "Our DFT code, HSE06 single point (8 atoms, 54 k-points): 10 s on 16 vCPUs (AMD EPYC).", "Our DFT code, r²SCAN single point with band energies (8 atoms, 108 k-points, bands at 4 k-points): 5 s on 4 vCPUs (AMD EPYC).", "Our DFT code, r²SCAN DFPT Γ-point phonons, permittivity and Born charges with their ground state (8 atoms, 5×5×5 k-mesh, 5×5×5 k-mesh for the density and further k-points of its own for the field's response): 13 s on 16 vCPUs (AMD EPYC).", "pydefect, finite-size charge corrections, 12 runs: 2 to 3 s each on 4 vCPUs, summing to 26 s.", "Its runs, timed or not, include those on the perfect crystal, and the semilocal search for the defect's structures."]}}